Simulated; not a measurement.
{"material": "amorphous SiO₂ on monolayer MoS₂", "family": "amorphous insulators on monolayer channels", "design": {"channel": "MoS2", "host": "Si", "guest": null, "share": 0.4, "nitrogen": 0}, "what": "one periodic stack of amorphous SiO₂ and monolayer MoS₂, with two interfaces", "formula": "Mo12H8O88S24Si42", "method": "A stack is periodic, with one perfect trigonal prismatic sheet of 12 formula units between the two faces of a film of the insulator. The film was melted and quenched alone by the learned potential PET-MAD, with every mass set to 25 u, and four hydrogens on each face, which extra anions balance (two H₂O in an oxide). Restraints kept it within 21 Å, the anions apart, and each hydrogen on an anion near its face. That potential, with D3's dispersion, laid the sheet on the film and set the stack's height. Then r²SCAN+rVV10 relaxed its atoms for up to about eight steps at Γ, and r²SCAN at one other k-point lined up the sheet and the film's middle by the potentials at their atoms. The insulator's edges are medians over 6 cells of the glass alone, which PET-MAD quenched and r²SCAN relaxed. They are from PBE0 with 1/ε∞ of exact exchange, in one snapshot of PET-MAD's zero-point and 300 K vibrations. The sheet is cut from the 2H crystal, as r²SCAN+rVV10 relaxes that. Its edges are the free sheet's in HSE06, each moved as spin–orbit coupling moves r²SCAN's. The code is our DFT code, but for the crystal, the spin–orbit shifts and the glass's ε∞, which are VASP's.", "check_against_measurements": {"summary": "This method failed its check, against 20 barriers for holes by photoemission on MoS₂ and WS₂ of one or more layers. A change of insulator was 1.31 eV off (root mean square), where 0.5 was allowed and predicting no change gives 1.28. The values were 1.0 eV off, and the worst, one each of TiO₂ and ZnO, 2.5 eV. Three changes of channel on silica were 0.95 eV off, against 0.57. Six conduction edges by internal photoemission were from 0.4 eV too low to 1.4 eV too high. These figures are from before hydrogen was tethered to the anions in the melt. The channel's gap, which the barrier for electrons subtracts, is unchecked, as are the density, the permittivity and the bonds.", "properties": {}}, "caveats": ["The barriers rest on the dipoles of the film's faces, which the potential and the assumed amount of hydrogen set, and the standard errors leave that out. The potential feels no long-range field, and nothing keeps a film unpolarised. So a stack's barriers are for the film's middle, between faces whose own can differ by 2 eV. An insulator that is grown on a sheet may meet it quite differently, and its screening of the sheet's gap isn't included.", "A stack has a gap if r²SCAN gives it over 0.3 eV at its one k-point. The others are averaged in, and the mean is unsound if they are the majority.", "By our own rule, a cell is partly crystallised if its cations' strongest Bragg peak is over half a perfect crystal's. Glassy ones have 0.15 to 0.4 of it, and some lie between.", "The hybrid's gaps of these glasses can miss those of real films by about 2 eV either way. Silica's is 9.9 eV against a measured 8.9 (Afanas'ev and Stesmans, 2000).", "The quick quench leaves defects in some films, such as molecules of water, or silicon with under four anions."], "against_photoemission": "In this design's mean, the insulator's conduction edge over the channel's valence edge is 1.62 eV above one group's measured value. In this design's estimate for four sheets, against channels of more than one layer, the insulator's conduction edge over the channel's valence edge is 1.18 eV above one group's measured value.", "this_stack": {"electron_barrier_ev": null, "hole_barrier_ev": 3.406, "r2scan_gap_at_one_k_point_ev": 0.139}, "mean_of_all_stacks": {"electron_barrier_ev": null, "hole_barrier_ev": 4.207, "percent_with_a_gap": 75.0}, "partly_crystallised": false, "strongest_bragg_peak_of_the_cations": 0.196, "closest_pair_across_without_hydrogen": {"atoms": "S–O", "angstrom": 3.0}, "hydrogens_on_no_anion": 0, "quench_ps": 13.8, "structure_from_learned_potential": {"lattice_angstrom": [[11.0, 0.0, 0.0], [-5.5, 9.526, 0.0], [0.0, 0.0, 27.927]], "sites_fractional": [["Mo", 0.1698, 0.6839, 0.0565], ["S", 0.8363, 0.3508, 0.0015], ["S", 0.8363, 0.3505, 0.1124], ["Mo", 0.3368, 0.0174, 0.0565], ["S", 0.0026, 0.6837, 0.0011], ["S", 0.0035, 0.6847, 0.1123], ["Mo", 0.1705, 0.1838, 0.0558], ["S", 0.8357, 0.8499, 0.0009], ["S", 0.8368, 0.851, 0.1122], ["Mo", 0.336, 0.5162, 0.0565], ["S", 0.0023, 0.1836, 0.0008], ["S", 0.0044, 0.1846, 0.1111], ["Mo", 0.5025, 0.8504, 0.0566], ["S", 0.1692, 0.5165, 0.001], ["S", 0.1698, 0.5173, 0.1122], ["Mo", 0.5026, 0.3499, 0.0566], ["S", 0.1701, 0.0167, 0.0006], ["S", 0.1702, 0.0178, 0.1112], ["Mo", 0.6695, 0.6835, 0.0569], ["S", 0.3369, 0.3506, 0.0005], ["S", 0.3357, 0.3498, 0.1119], ["Mo", 0.8358, 0.0167, 0.0564], ["S", 0.5033, 0.6837, 0.0012], ["S", 0.5024, 0.6836, 0.1124], ["Mo", 0.6692, 0.1836, 0.0567], ["S", 0.3364, 0.8514, 0.0012], ["S", 0.3362, 0.8509, 0.1123], ["Mo", 0.8361, 0.5172, 0.0569], ["S", 0.5032, 0.1837, 0.0009], ["S", 0.5027, 0.1837, 0.1123], ["Mo", 0.003, 0.8505, 0.0563], ["S", 0.6697, 0.5176, 0.0013], ["S", 0.669, 0.5168, 0.1125], ["Mo", 0.0031, 0.3509, 0.0565], ["S", 0.669, 0.0171, 0.0009], ["S", 0.6694, 0.0172, 0.1122], ["O", 0.9332, 0.2163, 0.4917], ["Si", 0.6789, 0.2543, 0.56], ["Si", 0.9628, 0.6951, 0.5249], ["O", 0.3768, 0.2883, 0.687], ["O", 0.1454, 0.2001, 0.3754], ["Si", 0.1891, 0.0402, 0.7751], ["Si", 0.2336, 0.1192, 0.385], ["O", 0.3305, 0.2596, 0.5933], ["O", 0.0555, 0.1492, 0.2851], ["Si", 0.7924, 0.7554, 0.3799], ["Si", 0.2836, 0.1839, 0.6449], ["Si", 0.6846, 0.564, 0.7134], ["O", 0.6435, 0.7506, 0.5311], ["O", 0.88, 0.6694, 0.5753], ["Si", 0.7469, 0.5468, 0.6065], ["O", 0.696, 0.691, 0.332], ["O", 0.0468, 0.5991, 0.8967], ["Si", 0.7226, 0.5278, 0.4592], ["Si", 0.9064, 0.4605, 0.8781], ["Si", 0.969, 0.4153, 0.7825], ["Si", 0.9041, 0.199, 0.7135], ["O", 0.2752, 0.8355, 0.611], ["O", 0.5274, 0.967, 0.7829], ["O", 0.3885, 0.5209, 0.8604], ["O", 0.7794, 0.0999, 0.6786], ["O", 0.5136, 0.7502, 0.7464], ["Si", 0.126, 0.9894, 0.4798], ["O", 0.1562, 0.5785, 0.6521], ["O", 0.5351, 0.7843, 0.8417], ["O", 0.2319, 0.0468, 0.3339], ["O", 0.5299, 0.0196, 0.6444], ["O", 0.3531, 0.9101, 0.3734], ["O", 0.3126, 0.0564, 0.6454], ["O", 0.1117, 0.705, 0.5344], ["O", 0.9457, 0.7706, 0.3653], ["Si", 0.0136, 0.9936, 0.6879], ["O", 0.8919, 0.4657, 0.82], ["O", 0.4318, 0.9998, 0.2959], ["O", 0.4848, 0.1158, 0.4602], ["O", 0.1646, 0.9923, 0.4233], ["O", 0.7367, 0.099, 0.4283], ["O", 0.1453, 0.2856, 0.8911], ["O", 0.9186, 0.1201, 0.8391], ["Si", 0.3834, 0.6637, 0.86], ["Si", 0.0152, 0.2758, 0.8599], ["O", 0.8723, 0.5749, 0.4844], ["O", 0.8767, 0.0658, 0.212], ["Si", 0.4436, 0.2715, 0.7365], ["O", 0.5098, 0.1551, 0.5548], ["O", 0.3077, 0.2081, 0.7747], ["O", 0.5894, 0.414, 0.7446], ["Si", 0.2667, 0.7776, 0.5571], ["O", 0.859, 0.8854, 0.2739], ["Si", 0.2046, 0.7144, 0.881], ["Si", 0.7622, 0.0243, 0.3833], ["O", 0.9986, 0.8409, 0.4975], ["O", 0.0583, 0.5271, 0.7417], ["Si", 0.2845, 0.3686, 0.5737], ["Si", 0.2798, 0.9322, 0.3246], ["O", 0.261, 0.041, 0.5137], ["Si", 0.364, 0.9461, 0.6527], ["O", 0.7966, 0.6797, 0.7475], ["O", 0.4317, 0.709, 0.654], ["O", 0.0914, 0.3804, 0.3283], ["Si", 0.9751, 0.4195, 0.3178], ["O", 0.7485, 0.1854, 0.5937], ["Si", 0.4094, 0.9857, 0.7545], ["O", 0.2785, 0.9629, 0.7906], ["O", 0.897, 0.0061, 0.5488], ["O", 0.1259, 0.2774, 0.5541], ["Si", 0.5644, 0.5811, 0.5402], ["O", 0.9625, 0.0972, 0.7386], ["Si", 0.4131, 0.0539, 0.5123], ["Si", 0.9171, 0.0256, 0.7946], ["O", 0.9791, 0.5486, 0.3431], ["O", 0.1235, 0.9798, 0.7231], ["O", 0.7677, 0.4475, 0.9027], ["O", 0.8873, 0.1529, 0.3525], ["Si", 0.5851, 0.8566, 0.7895], ["O", 0.6599, 0.3829, 0.4284], ["O", 0.2918, 0.5218, 0.7189], ["O", 0.8702, 0.3465, 0.2744], ["Si", 0.7246, 0.9124, 0.5497], ["O", 0.8735, 0.8719, 0.6705], ["O", 0.6206, 0.9594, 0.3507], ["Si", 0.1388, 0.4904, 0.7004], ["Si", 0.6841, 0.0538, 0.6307], ["O", 0.6779, 0.9965, 0.5126], ["O", 0.1462, 0.789, 0.3054], ["O", 0.2571, 0.6754, 0.8305], ["O", 0.0885, 0.9998, 0.2205], ["O", 0.6113, 0.5611, 0.5927], ["O", 0.3276, 0.699, 0.9111], ["Si", 0.5295, 0.2284, 0.417], ["Si", 0.9714, 0.0257, 0.2453], ["O", 0.395, 0.4822, 0.5359], ["O", 0.0738, 0.3801, 0.8141], ["O", 0.7332, 0.2603, 0.5049], ["O", 0.7248, 0.4039, 0.5816], ["O", 0.0498, 0.0024, 0.8075], ["O", 0.9241, 0.325, 0.8919], ["O", 0.5577, 0.5855, 0.6924], ["O", 0.0387, 0.3241, 0.6879], ["Si", 0.5088, 0.013, 0.3488], ["Si", 0.766, 0.7172, 0.2789], ["Si", 0.4523, 0.6402, 0.7033], ["O", 0.8571, 0.2657, 0.7566], ["Si", 0.7673, 0.1432, 0.4844], ["Si", 0.9863, 0.697, 0.3236], ["O", 0.8066, 0.9064, 0.393], ["O", 0.7331, 0.6497, 0.4235], ["O", 0.6548, 0.6369, 0.237], ["O", 0.4823, 0.1462, 0.7357], ["Si", 0.0111, 0.1518, 0.5225], ["O", 0.3812, 0.895, 0.5213], ["O", 0.3908, 0.2361, 0.401], ["O", 0.3046, 0.6558, 0.5669], ["O", 0.613, 0.5093, 0.4996], ["O", 0.5781, 0.1706, 0.3706], ["O", 0.0869, 0.1104, 0.4817], ["O", 0.8729, 0.6508, 0.2807], ["O", 0.1152, 0.1232, 0.6529], ["O", 0.6774, 0.9213, 0.6036], ["O", 0.2198, 0.8674, 0.8834], ["O", 0.754, 0.537, 0.6636], ["O", 0.2827, 0.4542, 0.62], ["O", 0.753, 0.9175, 0.7883], ["Si", 0.0476, 0.2103, 0.3356], ["O", 0.3395, 0.886, 0.7076], ["Si", 0.2954, 0.6066, 0.622], ["H", 0.9175, 0.1204, 0.1833], ["H", 0.6298, 0.6885, 0.2151], ["H", 0.1005, 0.9998, 0.1862], ["H", 0.811, 0.3856, 0.2658], ["H", 0.3069, 0.4356, 0.8718], ["H", 0.7121, 0.4708, 0.8821], ["H", 0.2552, 0.9183, 0.8534], ["H", 0.1506, 0.201, 0.8932]]}, "structure_after_r2scan": {"lattice_angstrom": [[11.0, 0.0, 0.0], [-5.5, 9.526, 0.0], [0.0, 0.0, 27.927]], "sites_fractional": [["Mo", 0.173, 0.7059, 0.0556], ["S", 0.8403, 0.3727, 0.0004], ["S", 0.8391, 0.3724, 0.112], ["Mo", 0.3404, 0.0393, 0.0557], ["S", 0.0058, 0.7059, 0.9998], ["S", 0.0065, 0.7062, 0.1116], ["Mo", 0.1736, 0.2063, 0.0553], ["S", 0.839, 0.872, 0.9997], ["S", 0.8392, 0.8715, 0.1117], ["Mo", 0.3394, 0.5388, 0.0556], ["S", 0.0052, 0.2056, 0.0], ["S", 0.0071, 0.2062, 0.1108], ["Mo", 0.5061, 0.8723, 0.0556], ["S", 0.1717, 0.5377, 0.0001], ["S", 0.1735, 0.5399, 0.1117], ["Mo", 0.5064, 0.3724, 0.0556], ["S", 0.1731, 0.039, 0.9995], ["S", 0.1733, 0.0395, 0.1108], ["Mo", 0.6727, 0.7053, 0.0558], ["S", 0.34, 0.3727, 0.9994], ["S", 0.3399, 0.3725, 0.1114], ["Mo", 0.8388, 0.0382, 0.0558], ["S", 0.5064, 0.7055, 0.9998], ["S", 0.5059, 0.7054, 0.1116], ["Mo", 0.673, 0.2056, 0.0558], ["S", 0.3399, 0.8733, 0.9999], ["S", 0.3397, 0.8724, 0.1116], ["Mo", 0.8396, 0.5393, 0.0559], ["S", 0.5069, 0.2058, 0.9996], ["S", 0.5066, 0.206, 0.1116], ["Mo", 0.0058, 0.8721, 0.0556], ["S", 0.6732, 0.5393, 0.9998], ["S", 0.6726, 0.5387, 0.1117], ["Mo", 0.0062, 0.373, 0.0561], ["S", 0.6729, 0.0389, 0.9996], ["S", 0.6724, 0.0386, 0.1116], ["O", 0.9364, 0.2136, 0.4941], ["Si", 0.6783, 0.2478, 0.5612], ["Si", 0.9637, 0.6854, 0.5258], ["O", 0.3883, 0.2852, 0.6841], ["O", 0.1497, 0.1991, 0.3767], ["Si", 0.1808, 0.0296, 0.7718], ["Si", 0.2349, 0.1155, 0.3865], ["O", 0.3365, 0.2534, 0.5911], ["O", 0.0696, 0.1636, 0.2849], ["Si", 0.7931, 0.7504, 0.3806], ["Si", 0.2893, 0.1805, 0.6434], ["Si", 0.6873, 0.5603, 0.7172], ["O", 0.6467, 0.7466, 0.5305], ["O", 0.8791, 0.6582, 0.5756], ["Si", 0.7453, 0.5407, 0.6086], ["O", 0.6986, 0.697, 0.3319], ["O", 0.0373, 0.5886, 0.8981], ["Si", 0.7255, 0.5189, 0.4596], ["Si", 0.8994, 0.4504, 0.8775], ["Si", 0.9655, 0.4078, 0.7819], ["Si", 0.8967, 0.1893, 0.714], ["O", 0.2704, 0.8246, 0.6115], ["O", 0.5213, 0.9577, 0.7831], ["O", 0.382, 0.5194, 0.8672], ["O", 0.7706, 0.0895, 0.6795], ["O", 0.4976, 0.7317, 0.7511], ["Si", 0.1249, 0.9809, 0.4805], ["O", 0.156, 0.5656, 0.6513], ["O", 0.5285, 0.781, 0.8447], ["O", 0.2372, 0.0475, 0.3349], ["O", 0.5252, 0.0124, 0.6432], ["O", 0.3501, 0.903, 0.3738], ["O", 0.3074, 0.0461, 0.6444], ["O", 0.1121, 0.6934, 0.5348], ["O", 0.9482, 0.7738, 0.3641], ["Si", 0.0146, 0.9869, 0.6819], ["O", 0.8915, 0.4608, 0.8196], ["O", 0.4353, 0.9961, 0.2972], ["O", 0.4871, 0.1023, 0.4607], ["O", 0.1605, 0.9854, 0.4235], ["O", 0.7466, 0.1022, 0.4287], ["O", 0.1384, 0.2755, 0.8909], ["O", 0.9126, 0.1081, 0.8387], ["Si", 0.3763, 0.6617, 0.8632], ["Si", 0.0086, 0.2644, 0.859], ["O", 0.8755, 0.5666, 0.4846], ["O", 0.8924, 0.0775, 0.2113], ["Si", 0.443, 0.2643, 0.7356], ["O", 0.5097, 0.1458, 0.5549], ["O", 0.2995, 0.1976, 0.7705], ["O", 0.5865, 0.4055, 0.7465], ["Si", 0.2666, 0.7667, 0.5582], ["O", 0.8676, 0.9013, 0.2763], ["Si", 0.1923, 0.7074, 0.8809], ["Si", 0.7621, 0.0145, 0.3856], ["O", 0.9994, 0.832, 0.4987], ["O", 0.0572, 0.5185, 0.7411], ["Si", 0.2904, 0.3638, 0.5733], ["Si", 0.2822, 0.9311, 0.3247], ["O", 0.2624, 0.0322, 0.513], ["Si", 0.3601, 0.9371, 0.6527], ["O", 0.7983, 0.6716, 0.7511], ["O", 0.4312, 0.7014, 0.6568], ["O", 0.0805, 0.3745, 0.3343], ["Si", 0.9745, 0.4208, 0.3173], ["O", 0.748, 0.178, 0.5943], ["Si", 0.4046, 0.9771, 0.7543], ["O", 0.2711, 0.954, 0.7886], ["O", 0.8974, 0.0021, 0.5505], ["O", 0.1305, 0.2737, 0.5548], ["Si", 0.5678, 0.5775, 0.5403], ["O", 0.954, 0.0892, 0.739], ["Si", 0.4136, 0.043, 0.5128], ["Si", 0.9096, 0.0137, 0.7935], ["O", 0.9764, 0.5528, 0.3385], ["O", 0.1141, 0.9668, 0.72], ["O", 0.7572, 0.4318, 0.9012], ["O", 0.8864, 0.1278, 0.3516], ["Si", 0.5772, 0.8462, 0.7914], ["O", 0.6609, 0.3717, 0.4304], ["O", 0.2868, 0.5049, 0.7182], ["O", 0.8721, 0.3346, 0.2752], ["Si", 0.7251, 0.9076, 0.5501], ["O", 0.8757, 0.8782, 0.6603], ["O", 0.6179, 0.9488, 0.3542], ["Si", 0.1348, 0.4773, 0.7], ["Si", 0.6798, 0.0452, 0.631], ["O", 0.6805, 0.9917, 0.5119], ["O", 0.1481, 0.793, 0.3032], ["O", 0.2483, 0.6653, 0.8319], ["O", 0.0928, 0.9983, 0.2228], ["O", 0.612, 0.5576, 0.5931], ["O", 0.3193, 0.7035, 0.9125], ["Si", 0.5302, 0.2184, 0.4188], ["Si", 0.9827, 0.0368, 0.2464], ["O", 0.3985, 0.4776, 0.5349], ["O", 0.0682, 0.3687, 0.8132], ["O", 0.7351, 0.2567, 0.5063], ["O", 0.7183, 0.3948, 0.5837], ["O", 0.0437, 0.9917, 0.8052], ["O", 0.9183, 0.3152, 0.8908], ["O", 0.559, 0.5807, 0.6954], ["O", 0.0302, 0.3125, 0.6871], ["Si", 0.5081, 0.0043, 0.3505], ["Si", 0.7696, 0.7327, 0.2789], ["Si", 0.4486, 0.6284, 0.7059], ["O", 0.8504, 0.2595, 0.7562], ["Si", 0.7711, 0.1411, 0.4854], ["Si", 0.9875, 0.7035, 0.3208], ["O", 0.7997, 0.8936, 0.3993], ["O", 0.7358, 0.6344, 0.4211], ["O", 0.6496, 0.6611, 0.239], ["O", 0.4797, 0.1374, 0.7353], ["Si", 0.0129, 0.1469, 0.5242], ["O", 0.3807, 0.8841, 0.5222], ["O", 0.3916, 0.2282, 0.4044], ["O", 0.3093, 0.6489, 0.5684], ["O", 0.6184, 0.5067, 0.5], ["O", 0.577, 0.1623, 0.3718], ["O", 0.0857, 0.1019, 0.4835], ["O", 0.8756, 0.6655, 0.278], ["O", 0.1234, 0.1269, 0.652], ["O", 0.67, 0.9127, 0.6028], ["O", 0.1998, 0.8571, 0.8807], ["O", 0.7521, 0.5321, 0.6654], ["O", 0.292, 0.4482, 0.6203], ["O", 0.7444, 0.9062, 0.7884], ["Si", 0.0493, 0.2079, 0.3373], ["O", 0.3363, 0.877, 0.7073], ["Si", 0.2992, 0.598, 0.6234], ["H", 0.9357, 0.1405, 0.1845], ["H", 0.6654, 0.6941, 0.2065], ["H", 0.1208, 0.0156, 0.1895], ["H", 0.8051, 0.3571, 0.2616], ["H", 0.299, 0.4333, 0.8773], ["H", 0.7023, 0.4569, 0.8809], ["H", 0.2385, 0.9082, 0.8509], ["H", 0.1514, 0.1953, 0.8901]]}, "definitions": "The barrier for holes is the channel's valence edge less the insulator's, and that for electrons is the insulator's conduction edge less the channel's. By our own rule, the glass's valence edge passes over one filled level for every 20 anions, which in oxides usually puts it 0.2 to 0.7 eV under the highest, and with nitrogen can put it further. Its conduction edge passes over up to as many empty levels that are spread over fewer than ten atoms.", "notes_on_the_results": {"why_null": "The main method's barriers for electrons are left null, as their mean misses the measurements on this pair by over 1 eV. So are any other method's that miss by as much, and any estimate that is made from them. Those for holes share the same line-up and weren't compared, so they're doubtful too."}, "run_times": ["r²SCAN and HSE06 on the channel in our DFT code, 2 runs (3 to 12 atoms): 8 to 30 s each on 16 vCPUs (AMD EPYC, Intel Xeon).", "melt, quench and vibrations of the glass with PET-MAD, 6 runs (117 atoms): 2,438 to 2,602 s each on 4 vCPUs (AMD EPYC).", "r²SCAN relaxation of the glass in our DFT code, 6 runs (117 atoms): 114 to 294 s each on 16 vCPUs (AMD EPYC, Intel Xeon).", "levels of the glass in our DFT code, once with HSE06 and twice with dielectric-dependent PBE0, 6 runs (117 atoms): 205 to 374 s each on 16 vCPUs (AMD EPYC, Intel Xeon).", "melt and quench of the film with PET-MAD, 16 runs (138 atoms): 1,742 to 2,291 s each on 4 vCPUs (AMD EPYC).", "relaxation of the sheet on the film with PET-MAD and D3, 16 runs (174 atoms): 276 to 835 s each on 4 vCPUs (AMD EPYC).", "r²SCAN+rVV10 relaxation of the stack in our DFT code, 16 runs (174 atoms): 51 to 294 s each on 16 vCPUs (AMD EPYC, Intel Xeon)."]}